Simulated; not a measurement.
{"formula": "La4Rh3Pd", "space_group": "Pmm2", "property": "optical response and colour of a metal", "method": {"name": "r²SCAN", "program": "dft", "known_error": "In our tests on 21 metals, its reflectance near 633 nm missed the measured one by 4 percentage points in the median, but by 19 to 28 in copper, TiN and AuAl₂, and in an earlier test by 38 in VN."}, "notes": ["The spectrum is that of independent particles, without local fields or spin–orbit coupling. The free electrons' damping isn't calculated, but taken as 0.1 eV. The transitions between bands are smeared by 0.1 eV, and their lifetimes, which would smooth peaks and dips, are left out.", "A reflectance is a flat surface's at normal incidence, and the colour is that of its mirror reflection in daylight. They and ε are means over polarisations. The film is free-standing and has that mean ε, and the sunlight is AM1.5G. The sphere is far smaller than the wavelength, and a value for a range is a mean over photon energy.", "r²SCAN misplaces the f levels of La, so the transitions from or to them are unreliable.", "The lowest plasmon is taken as the first energy at which ε₁ rises through zero with an ε₂ under 2, or under 5 if that zero is sharp. The strongest peak of energy loss can lie far higher. Over 8 eV ε₁ often grazes zero, so the plasmon can be many eV wide, and another zero could have counted. Its energy hasn't been tested against measurement."], "structure": {"cell": {"a": 3.998, "b": 4.278, "c": 11.244}, "sites": [["La", "1a", 0, 0, 0], ["La", "1b", 0, 0.5, 0.2832], ["La", "1c", 0.5, 0, 0.5024], ["La", "1d", 0.5, 0.5, 0.7697], ["Rh", "1a", 0, 0, 0.7369], ["Rh", "1b", 0, 0.5, 0.5491], ["Rh", "1c", 0.5, 0, 0.2315], ["Pd", "1d", 0.5, 0.5, 0.0576]], "relaxed_in": "r²SCAN", "starting_structure": "a calculated one from the Alexandria database"}, "values": {"unscreened_plasma_energy_of_free_electrons_eV": 3.7, "least_unscreened_plasma_energy_over_polarisations_eV": 3.51, "polarisation_of_plasmon_and_onset": "along a", "lowest_plasmon_eV": 10.7, "interband_onset_eV": null, "reflectance_percent": {"450 nm": 54, "550 nm": 57, "633 nm": 55, "650 nm": 55}, "permittivity_at_633_nm": {"ε1": 3.2, "ε2": 25}, "interband_ε2": {"0.5 eV": 32, "0.75 eV": 29, "1 eV": 33, "1.25 eV": 29, "1.5 eV": 25, "2 eV": 25, "3 eV": 15, "5 eV": 8.1}, "colour_CIELAB": {"L*": 80, "a*": -2, "b*": 2, "C*": 3}, "sunlight_absorbed_by_an_opaque_piece_percent": 43, "daylight_through_a_10_nm_film_percent": 19, "width_of_hyperbolic_range_eV": 0.0, "absorption_of_a_small_sphere_in_water_um2_per_um3": {"400 to 700 nm": 13, "700 to 1350 nm": 4.4}, "mean_interband_ε2_from_800_to_2500_nm": 30}, "ground_state": {"method": "r²SCAN", "program": "dft", "energy_above_hull_meV_per_atom": 23, "magnetic_order": "none"}, "notes_on_the_results": {"notes": ["The free electrons' plasma energy is 3.70 eV (3.9 along a, 3.7 along b and 3.5 along c). The plasmon is given for light polarised along a, where the crystal conducts best. That polarisation's ε₁ first rises through zero at 0.66 eV, but with an ε₂ of 28 that is too damped to count as a plasmon. The lowest zero that is sharp, or has little loss, is the plasmon at 10.70 eV.", "For light polarised along a, the ε₂ of the transitions between bands is already over 1 at 0.3 eV, the lowest energy that is looked at, so no onset is given. A clear window, in which it stays under 1 just above the plasmon, is looked for only where the plasmon lies under 5 eV.", "At 633 nm, by axis, ε is 4.4 + 26i along a, −0.98 + 25i along b and 6.3 + 24i along c. Depending on the polarisation, it reflects 55% along a, 58% along b and 53% along c, a contrast of 5 points.", "The absorption of a small sphere of it in water has no strong, clear peak between 0.5 and 5 eV, but rises to 66 μm² per μm³ by 5 eV. The sphere's plasmon needs ε₁ near −3.5 and a small ε₂.", "From 1.65 eV to 2.55 eV, ε₁ is negative for one polarisation and positive for another, and that is the widest of several such stretches. But to count as hyperbolic it has to be larger in size than ε₂ in both, and no such range is 0.05 eV wide. Within that stretch it comes nearest at 2.24 eV, where ε is 0.70 + 26i along a, −3.0 + 23i along b and 3.0 + 23i along c."]}, "run_times": {"this_property": ["r²SCAN single point with independent-particle optics (8 atoms, 324 k-points, 162-point k-mesh for the optics, 182 bands, k·p interpolation between the k-points): 2.5 min on 4 vCPUs (AMD EPYC)."]}}